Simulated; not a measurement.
{"formula": "TiV3W4", "space_group": "Pmmm", "property": "orbital make-up of the electronic states", "method": {"name": "r²SCAN, with Löwdin's projections of the states", "program": "our DFT code", "known_error": "In our tests on 61 crystals, our DFT code and VASP agreed within 0.05 eV on a centre and 1 point on a share nine times in ten, but another choice of orbitals often changes a share by 10 to 60% of itself, and typically moves a centre by 0.1 eV, or by 0.3 for an early metal's d and 0.7 for a metal's p."}, "notes": ["Our DFT code projects the states on free atoms' orbitals, made orthogonal by Löwdin's method, and our own script averages over energy, so counts and shares are approximate.", "A shell's centre is the mean energy of the middle 80% of its filled states, over all its element's atoms, and its marks are the means around their 10% and 90% points. Its count includes its share of the bonds, so a formally empty shell has one too.", "Energies are from the Fermi level, and states are counted down to −17 eV. A shell may have gaps between its marks, so its centre is a mean and needn't be a level. Weight in a distant band can pull a mark far out, and the centre too.", "Densities of states are of both spins, and are converged to about 5%, except beside narrow peaks and in dips. Those at the Fermi level are averaged over about 0.1 eV, so beside a steep edge they take in its tail.", "The rest of the states lies in shells that aren't named, such as most elements' outer s, or in no orbital, as between the atoms. Most metals' empty p shells aren't projected on, so their neighbours' counts and shares take in part of that weight.", "These states are calculated without spin–orbit coupling, which would split W 5d."], "structure": {"cell": {"a": 3.084, "b": 4.391, "c": 8.719}, "sites": [["Ti", "1a", 0, 0, 0], ["V", "1c", 0, 0, 0.5], ["V", "2r", 0, 0.5, 0.2501], ["W", "1f", 0.5, 0.5, 0], ["W", "1h", 0.5, 0.5, 0.5], ["W", "2s", 0.5, 0, 0.2587]], "relaxed_in": "r²SCAN", "starting_structure": "a calculated one from the Alexandria database"}, "values": {"filled_shells": {"Ti 3d": {"electrons_per_atom": 2.9, "centre_eV": -1.58, "lower_mark_eV": -3.7, "upper_mark_eV": -0.2}, "V 3d": {"electrons_per_atom": 3.9, "centre_eV": -1.59, "lower_mark_eV": -3.7, "upper_mark_eV": -0.3}, "W 5d": {"electrons_per_atom": 5.1, "centre_eV": -2.09, "lower_mark_eV": -3.9, "upper_mark_eV": -0.5}}, "states_at_the_fermi_level_per_eV_per_atom": 1.03, "mean_states_per_eV_per_atom_in_ranges_from_the_fermi_level": {"−1.5 to 0 eV": 1.39, "−0.3 to 0 eV": 1.19, "0 to 0.3 eV": 0.82, "0 to 1.5 eV": 0.51}, "shares_at_the_fermi_level_percent": {"W 5d": 40, "V 3d": 31, "Ti 3d": 14, "the rest": 14}, "states_at_the_fermi_level_per_eV_per_atom_of_its_element": {"Ti 3d": 1.15, "V 3d": 0.86, "W 5d": 0.83}}, "ground_state": {"method": "r²SCAN", "program": "our DFT code", "energy_above_hull_meV_per_atom": 61, "magnetic_order": "none"}, "notes_on_the_results": {"notes": ["Within 1.5 eV of the Fermi level the density of states, per eV and atom and averaged over about 0.1 eV, is highest (1.76) at −0.60 eV. It stays above half of that from −2.18 to +0.13 eV, which reaches beyond those 1.5 eV. Within 1.5 eV of the Fermi level it is lowest (0.36) at +0.85 eV."]}, "run_times": {"this_property": ["Our DFT code, r²SCAN single point with density of states (8 atoms, 384 k-points, 2,520-point k-mesh for the density of states): 32 s on 16 vCPUs (AMD EPYC)."]}}